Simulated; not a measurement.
{"formula": "Ba2GdPaO6", "space_group": "Fm-3m", "property": "a calculation that gave no result", "of": {"calculation": "magnetocrystalline anisotropy", "settings": {"functional": "r2SCAN", "self-consistent": true}}, "method": {"name": "magnetocrystalline anisotropy, for the crystal as relaxed in r²SCAN", "program": "dft"}, "notes": ["The remaining notes are on the crystal's structure and ground state.", "Few compounds of Pa have been made, so a missing competing phase is likelier than usual.", "The gap in r²SCAN is typically 20 to 30% too narrow, by our tests.", "With spin–orbit coupling a gap in r²SCAN is usually too narrow, so it needn't be nearer the real one than the gap without.", "r²SCAN can choose the wrong magnetic order, or give one to a crystal that really has none."], "caution": "The crystal's structure or ground state is in some doubt; see the notes after the results.", "structure": {"cell": {"a": 8.862}, "sites": [["Ba", "8c", 0.25, 0.25, 0.25], ["Gd", "4a", 0, 0, 0], ["Pa", "4b", 0.5, 0.5, 0.5], ["O", "24e", 0.2556, 0, 0]], "relaxed_in": "r²SCAN", "starting_structure": "a calculated one from the Materials Project"}, "ground_state": {"method": "r²SCAN", "program": "dft", "energy_above_hull_meV_per_atom": 44, "magnetic_order": "ferromagnetic", "kind_of_order_is_decided_in_this_method": false}, "notes_on_the_results": {"notes": ["It gave no orbital moments, since those come from second variation, which fails for a 5f shell. Spin–orbit coupling is added to the collinear state by second variation. In r²SCAN the spin moments within atomic spheres are Gd 6.83 μB. The net spin moment gives μ₀M = 0.47 T. Without spin–orbit coupling, and on a rough k-mesh, the gap is about 3.6 eV. The crystal and its order are cubic, so to second order in the coupling no direction is favoured. The fourth-order constant that is left isn't calculated. The finest k-mesh has 64 points, with 103 empty bands and a smearing of 0.05 eV.", "The remaining notes are on the crystal's structure and ground state.", "The crystal lies 44 meV per atom above another structure of this formula, one built by analogy with a form of Ba₂NdTaO₆, in space group C2/m.", "The magnetic order is undecided, since the lowest states are too close to rank with confidence.", "The gap depends on the order: in r²SCAN and on the same k-points, another state, with opposed spins and no net moment, has a gap that is 0.06 eV wider."]}, "run_times": {"this_calculation": ["r²SCAN single point with force-theorem magnetic anisotropy (10 atoms, 4×4×4 k-mesh, spin-polarised): 34 s on 4 vCPUs (Intel Xeon)."]}}